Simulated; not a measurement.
{"formula": "Tl2HgPuCl6", "space_group": "R3", "property": "electric field gradients and quadrupole couplings", "method": {"name": "r²SCAN+U (U = 1 eV on Pu)", "program": "dft", "known_error": "These runs use the DFT code's usual PAW data, as the ground state did."}, "notes": ["The gradients are for atoms at rest. Vzz is the tensor's principal value of largest size. A coupling is the size of eQVzz/h, for the isotope's tabulated quadrupole moment Q (Stone, IAEA, INDC(NDS)-0833, 2021). A site's number counts its element's sites in the structure's order.", "Spin–orbit coupling is left out, which can move the gradients at and beside Tl, Hg and Pu. In our tests it moved some heavy elements' by next to nothing, and Bi's in Bi₂Se₃ by over half.", "We haven't compared a gradient at Tl1, Tl2 and Hg with measurement, so the known error doesn't cover it.", "The gradients are those of the magnetic state, whose order, uneven filling of the orbitals or slight distortion can give a site a gradient or an asymmetry that the structure's symmetry forbids. Where it makes a site's atoms differ, the largest is given. An NQR line leaves out the hyperfine field of that order, which would split it.", "The remaining notes are on the crystal's structure and ground state.", "r²SCAN+U can choose the wrong magnetic order, or give one to a crystal that really has none."], "caution": "The crystal's structure or ground state is in some doubt; see the notes after the results.", "values": {"sites": {"Tl1": {"Vzz_1e21_V_per_m2": -2.5, "asymmetry": 0.0}, "Tl2": {"Vzz_1e21_V_per_m2": -6.72, "asymmetry": 0.0}, "Hg": {"Vzz_1e21_V_per_m2": -0.36, "asymmetry": 0.0, "Vzz_axis": "along c (towards a neighbouring Tl)", "isotope": "201Hg", "quadrupole_coupling_size_MHz": 3.38, "highest_NQR_line_MHz": 1.69}, "Pu": {"Vzz_1e21_V_per_m2": null}, "Cl1": {"Vzz_1e21_V_per_m2": -5.28, "asymmetry": 0.74, "isotope": "35Cl", "quadrupole_coupling_size_MHz": 10.4, "highest_NQR_line_MHz": 5.68}, "Cl2": {"Vzz_1e21_V_per_m2": 5.75, "asymmetry": 0.65, "isotope": "35Cl", "quadrupole_coupling_size_MHz": 11.4, "highest_NQR_line_MHz": 6.06}}}, "structure": {"cell": {"a": 7.553, "c": 22.932}, "sites": [["Tl", "3a", 0, 0, 0], ["Tl", "3a", 0, 0, 0.4673], ["Hg", "3a", 0, 0, 0.1533], ["Pu", "3a", 0, 0, 0.6462], ["Cl", "9b", 0.0708, 0.7679, 0.5769], ["Cl", "9b", 0.0875, 0.3625, 0.3797]], "relaxed_in": "r²SCAN+U (U = 1 eV on Pu)", "starting_structure": "a calculated one from the Alexandria database"}, "ground_state": {"method": "r²SCAN+U", "program": "dft", "energy_above_hull_meV_per_atom": 153, "magnetic_order": "ferromagnetic", "kind_of_order_is_decided_in_this_method": false}, "notes_on_the_results": {"notes": ["In 10²¹ V/m², Vzz comes out as −24.3 (asymmetry 0.00) at Pu. That isn't given as a value, since the f shell may be partly filled, and this calculation can't be relied on for which of its orbitals are filled.", "The remaining notes are on the crystal's structure and ground state.", "The crystal's relaxation moved far from the starting structure.", "The ground state's moments on plutonium are the spins alone, without the orbital moments that spin–orbit coupling brings. The real moments on plutonium, and their order, may be quite different, or they may vanish.", "The magnetic order is undecided, since the lowest states are too close to rank with confidence. The spins lie 7.6 Å or more apart and hardly couple, so they would be paramagnetic at all but the lowest temperatures.", "The electrons with a U may settle in several states, and this is the lowest that a search found in this cell."]}, "run_times": {"this_property": ["r²SCAN+U single point with electric field gradients (10 atoms, 100 k-points, spin-polarised): 3.4 min on 4 vCPUs (Intel Xeon)."]}}